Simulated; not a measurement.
{"formula": "CsCdBr3", "space_group": "P6_3/mmc", "property": "Seebeck coefficient against doping and temperature", "of": {"carriers": "electrons"}, "method": {"name": "Boltzmann equation at a constant relaxation time, on r²SCAN's bands with spin–orbit coupling and without rVV10", "program": "The DFT code and BoltzTraP2 26.3.1", "known_error": "In our only tests with gaps over 1 eV in r²SCAN, on three oxides and TiCoSb, whose gaps reach 2.2 eV, it fell short of all 14 measured coefficients, typically by a third."}, "notes": ["BoltzTraP2 interpolated the bands from 50 k-points that symmetry leaves distinct, and misses further points near the edges by about 4 meV.", "Each mass is that of one parabolic band with as many electrons and the same conductivity or Seebeck coefficient.", "The values without an axis are for grains of all orientations side by side.", "While one sign of carrier conducts, the coefficient depends on how the relaxation time changes with energy, and not on its length. The second set of values has scattering in proportion to the density of states, which in doped crystals missed measurements by more, nearly always falling short, and sometimes had the wrong sign.", "Doping only moves the Fermi level in the static crystal's bands, which is crude at 10²¹ per cm³. Phonon drag and polarons are left out, and whether the crystal can be so doped or so heated isn't calculated.", "The remaining notes are on the crystal's structure and ground state.", "The gap of a halide in r²SCAN+rVV10 is typically 25 to 35% too narrow, by our tests."], "structure": {"cell": {"a": 7.637, "c": 6.656}, "sites": [["Cs", "2c", "1/3", "2/3", 0.25], ["Cd", "2a", 0, 0, 0], ["Br", "6h", 0.8321, 0.6642, 0.25]], "relaxed_in": "r²SCAN+rVV10", "starting_structure": "a measured one from the Crystallography Open Database"}, "values": {"net_doping_per_cm3": [1e+18, 1e+19, 1e+20, 1e+21], "seebeck_coefficient_microvolt_per_K": {"300 K": [-360, -175, -48, -34], "600 K": [-453, -260, -105, -63], "900 K": [-524, -329, -164, -87]}, "seebeck_coefficient_with_scattering_by_density_of_states_microvolt_per_K": {"300 K": [-309, -134, -17, 10], "600 K": [-397, -206, -37, 28], "900 K": [-448, -252, -71, 34]}, "seebeck_coefficient_by_axis_microvolt_per_K": {"a": {"300 K": [-362, -177, -51, -37], "600 K": [-457, -264, -111, -67], "900 K": [-530, -336, -172, -91]}, "c": {"300 K": [-357, -172, -38, -16], "600 K": [-442, -248, -84, -41], "900 K": [-502, -306, -136, -67]}}, "conductivity_over_relaxation_time_1e18_per_ohm_m_s": {"300 K": [0.079, 0.78, 7.2, 33], "600 K": [0.075, 0.74, 6.5, 31], "900 K": [0.065, 0.64, 5.5, 29]}, "conductivity_over_relaxation_time_by_axis_1e18_per_ohm_m_s": {"a": {"300 K": [0.086, 0.86, 8.2, 41], "600 K": [0.083, 0.83, 7.5, 39], "900 K": [0.074, 0.73, 6.5, 37]}, "c": {"300 K": [0.063, 0.62, 5.1, 16], "600 K": [0.057, 0.56, 4.4, 14], "900 K": [0.046, 0.45, 3.5, 13]}}, "fermi_level_above_the_conduction_band_bottom_eV": {"300 K": [-0.04, 0.03, 0.21, 0.49], "600 K": [-0.14, -0.01, 0.18, 0.47], "900 K": [-0.27, -0.09, 0.14, 0.44]}, "conductivity_mass_in_electron_masses": {"300 K": [0.36, 0.36, 0.39, 0.86], "600 K": [0.38, 0.38, 0.44, 0.91], "900 K": [0.43, 0.44, 0.51, 0.98]}, "seebeck_mass_in_electron_masses": {"300 K": [0.35, 0.36, 0.35, 1.1], "600 K": [0.37, 0.37, 0.41, 1.1], "900 K": [0.42, 0.43, 0.5, 1.0]}, "highest_power_factor_over_relaxation_time_1e10_W_per_m_K2_s": {"300 K": 4.0, "600 K": 12, "900 K": 22}, "doping_at_that_power_factor_per_cm3": {"300 K": 7e+20, "600 K": 8e+20, "900 K": 8e+20}, "seebeck_coefficient_at_that_power_factor_microvolt_per_K": {"300 K": -38, "600 K": -68, "900 K": -94}, "with_a_coefficient_of_at_least_100_microvolt_per_K": {"highest_power_factor_over_relaxation_time_1e10_W_per_m_K2_s": {"300 K": 2.5, "600 K": 7.2, "900 K": 22}, "doping_at_that_power_factor_per_cm3": {"300 K": 2e+19, "600 K": 1e+20, "900 K": 7e+20}, "seebeck_coefficient_at_that_power_factor_microvolt_per_K": {"300 K": -128, "600 K": -101, "900 K": -100}}, "gap_of_these_bands_eV": 3.46}, "ground_state": {"method": "r²SCAN+rVV10", "program": "dft", "energy_above_hull_meV_per_atom": 0, "magnetic_order": "none"}, "notes_on_the_results": {"notes": ["The bands have a gap of 3.46 eV, against a gap of 3.58 eV without spin–orbit coupling.", "Within 0.3 eV of their bottom, the conduction bands have minima at Γ (one valley).", "The highest power factor is sought among the dopings of 10¹⁷ to 10²¹ per cm³ that give the coefficient the carriers' own sign, and leave the Fermi level within 0.5 eV of the gap. At 300, 600 and 900 K its coefficient is under 100 μV/K in size, so the carriers' own conduction of heat would leave a poor thermoelectric.", "The remaining notes are on the crystal's structure and ground state.", "The crystal's relaxation began in space group P6_3mc with 10 atoms in the primitive cell, and ended within 0.03 Å of the higher symmetry of space group P6_3/mmc."]}, "run_times": {"this_property": ["r²SCAN single point, 2 runs (10 atoms): 8 s (36 k-points) and 14 s (150 k-points) on 4 vCPUs (AMD EPYC).", "r²SCAN single point with band energies, 2 runs (10 atoms, 36 k-points): 10 s (bands at 8 k-points) and 17 s (bands at 40 k-points) on 4 vCPUs (AMD EPYC).", "r²SCAN+SOC single point with band energies, 3 runs (10 atoms, 36 k-points): from 12 s (bands at 6 k-points) to 46 s (bands at 20 k-points) on 16 vCPUs (Intel Xeon), summing to 85 s.", "BoltzTraP2, band interpolation and Boltzmann transport (10 atoms, 12 bands, 50 irreducible k-points): 3 s on 4 vCPUs (AMD EPYC).", "BoltzTraP2, band interpolation and search for valleys (10 atoms, 12 bands, 50 irreducible k-points): 2 s on 4 vCPUs (AMD EPYC).", "Together these used 26 vCPU-minutes."]}}